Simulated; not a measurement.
{"formula": "Mg14MnVO16", "space_group": "P4/mmm", "property": "Bader charges", "method": {"name": "r²SCAN+U (U = 1.7 eV on Mn and 1 eV on V), with Bader's analysis of the density", "program": "our DFT code", "known_error": "In our tests on over 100 crystals, our DFT code's and VASP's mean charges of an element differed by 0.01 e in the median, and by about 0.3 e at most, in perchlorates, where our DFT code's match a calculation with all the electrons."}, "notes": ["Sites are numbered by element in the order of the structure's list, and are given only where an element's atoms differ by 0.05 e or more.", "A Bader charge is not an oxidation state: in a salt it's usually smaller, and in an alloy it also counts how the atoms share the space.", "Our own script averages the atoms' charges, and gives any maximum of the density on a bond between two like atoms of a non-metal or metalloid to those atoms.", "The remaining notes are on the crystal's structure and ground state.", "In our tests on oxides, the gap in r²SCAN with a U missed measured ones by 0.5 eV on average, and was about as often too wide as too narrow.", "r²SCAN+U can choose the wrong magnetic order, or give one to a crystal that really has none."], "caution": "The crystal's structure or ground state is in some doubt; see the notes after the results.", "values": {"mean_charges_e": {"Mg": 1.74, "Mn": 1.46, "V": 1.45, "O": -1.71}, "charges_of_unlike_sites_e": {"O1": -1.65, "O2": -1.65, "O3": -1.74, "O4": -1.74, "O5": -1.7, "O6": -1.7}, "mean_basin_volumes_Å3": {"Mg": 4.5, "Mn": 9.0, "V": 9.4, "O": 13.9}}, "structure": {"cell": {"a": 8.465, "c": 4.233}, "sites": [["Mg", "2e", 0, 0.5, 0.5], ["Mg", "4k", 0.2506, 0.2506, 0.5], ["Mg", "4l", 0.2521, 0, 0], ["Mg", "4n", 0.2492, 0.5, 0], ["Mn", "1b", 0, 0, 0.5], ["V", "1d", 0.5, 0.5, 0.5], ["O", "1a", 0, 0, 0], ["O", "1c", 0.5, 0.5, 0], ["O", "2f", 0, 0.5, 0], ["O", "4j", 0.25, 0.25, 0], ["O", "4m", 0.2568, 0, 0.5], ["O", "4o", 0.2462, 0.5, 0.5]], "relaxed_in": "r²SCAN+U (U = 1.7 eV on Mn and 1 eV on V)", "starting_structure": "a calculated one from the Materials Project"}, "ground_state": {"method": "r²SCAN+U", "program": "our DFT code", "energy_above_hull_meV_per_atom": 20, "magnetic_order": "antiferromagnetic"}, "notes_on_the_results": {"notes": ["The remaining notes are on the crystal's structure and ground state.", "The lowest calculated mixture of competing phases rests on the fitted energy of Mn, with which that metal's compounds are usually off by 0.1 eV for each of its atoms, and seldom by over 0.3. Alloys and other metal-rich compounds of Mn are left out in r²SCAN+U, and one of them might lower the mixture."]}, "run_times": {"this_property": ["Our DFT code, r²SCAN+U single point with Bader charges (64 atoms, 5×5×5 k-mesh, spin-polarised): 75 s on 16 vCPUs (AMD EPYC)."]}}